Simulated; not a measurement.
{"formula": "CsRb2Mn3Cl9", "space_group": "R-3m", "property": "altermagnetism and spin splitting", "method": {"name": "r²SCAN+U+rVV10 (U = 1.7 eV on Mn)", "program": "dft", "known_error": "Its classing of a given order agreed with a second analysis for all 137 antiferromagnets in our tests, so it is as sure as the calculated order and structure."}, "notes": ["In the calculated order, spins are opposed in all of the Mn1–Mn2 pairs at 3.09 Å. An element's sites are numbered as they come in the structure. The real crystal's pattern can be another.", "The remaining notes are on the crystal's structure and ground state.", "In our tests on five chlorides and bromides, the gap in r²SCAN with a U was up to 1.5 eV too narrow.", "r²SCAN+U+rVV10 can choose the wrong magnetic order, or give one to a crystal that really has none."], "structure": {"cell": {"a": 7.129, "c": 27.056}, "sites": [["Cs", "3a", 0, 0, 0], ["Rb", "6c", 0, 0, 0.2208], ["Mn", "3b", 0, 0, 0.5], ["Mn", "6c", 0, 0, 0.3856], ["Cl", "9e", 0.5, 0, 0], ["Cl", "18h", 0.1626, 0.8374, 0.5564]], "relaxed_in": "r²SCAN+U+rVV10 (U = 1.7 eV on Mn)", "starting_structure": "a calculated one, made by putting other elements into a structure from the Materials Project or the Crystallography Open Database and relaxing it with the learned potential PET-OMat"}, "values": {"is_altermagnet": false, "largest_spin_moment_within_a_sphere_μB": 4.46}, "ground_state": {"method": "r²SCAN+U+rVV10", "program": "dft", "energy_above_hull_meV_per_atom": 4, "magnetic_order": "antiferromagnetic"}, "notes_on_the_results": {"notes": ["It isn't an altermagnet, since a translation takes one spin's atoms to the other's, which makes the two spins' bands the same at every k-point. None of the orders that were searched is one."]}}